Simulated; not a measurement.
{"formula": "TlErTe2", "space_group": "R-3m", "property": "infrared spectrum", "method": {"name": "r²SCAN+rVV10, from the harmonic vibrations at Γ and the Born charges, with the response to a field in r²SCAN", "program": "our DFT code", "known_error": "In our tests of r²SCAN on 200 measured infrared and Raman lines of 41 crystals, half of the frequencies were within 1.6% and nine in ten within 7%, soft ones worst, but no intensity was compared with a measurement; none of those tests used our PAW files with 4f in the core."}, "notes": ["By symmetry, the optical modes are A1g + Eg, seen in Raman spectra alone; and 2A2u + 2Eu, seen in infrared spectra alone.", "Only a few kinds of bond are examined in naming a mode's motion, so it may also stretch others.", "The lines are at their harmonic, transverse frequencies. Stability away from Γ wasn't calculated. Intensities are areas, averaged over directions and for a mole of the formula as it's written. A relative one has the largest as 100, and is null where symmetry forbids the line. Brackets give the direction of the field that is absorbed. Only the main shares of the kinetic energy are given.", "The values leave out spin–orbit coupling.", "The remaining notes are on the crystal's structure and ground state.", "Er is calculated as trivalent, with its 4f electrons held in the core, so their moment and levels are left out. Its PAW file is pslibrary's, regenerated with an added f projector that was set by agreement with VASP.", "Without spin–orbit coupling, a narrow gap in r²SCAN+rVV10 of a compound of Sb, Te, Hg or Tl can be too wide as well as too narrow.", "With spin–orbit coupling a gap in r²SCAN+rVV10 is usually too narrow, so it needn't be nearer the real one than the gap without.", "The ground state's values with spin–orbit coupling are our DFT code's without it, plus the changes that VASP finds in r²SCAN, since our DFT code can't add it with our PAW files that hold 4f electrons in the core."], "caution": "The crystal's structure or ground state is in some doubt; see the notes after the results.", "structure": {"cell": {"a": 4.369, "c": 24.278}, "sites": [["Tl", "3a", 0, 0, 0], ["Er", "3b", 0, 0, 0.5], ["Te", "6c", 0, 0, 0.2377]], "relaxed_in": "r²SCAN+rVV10", "starting_structure": "a calculated one from the Materials Project"}, "values": {"infrared_active_lines": 4, "strongest_line_cm-1": 106, "its_intensity_km_per_mol": 494, "total_intensity_km_per_mol": 744, "highest_polar_longitudinal_frequency_cm-1": 161, "lines": [{"frequency_cm-1": 44, "symmetry": "Eu (⊥ c)", "relative_intensity": 5, "raman_active": false, "kinetic_energy": "Tl 67%, Er 18%, Te 15%"}, {"frequency_cm-1": 63, "symmetry": "A2u (∥ c)", "relative_intensity": 23, "raman_active": false, "kinetic_energy": "Tl 65%, Te 30%"}, {"frequency_cm-1": 98, "symmetry": "Eg", "relative_intensity": null, "raman_active": true, "kinetic_energy": "Te 100%"}, {"frequency_cm-1": 106, "symmetry": "Eu (⊥ c)", "relative_intensity": 100, "raman_active": false, "kinetic_energy": "Er 55%, Te 44%", "motion": "stretches Er–Te"}, {"frequency_cm-1": 122, "symmetry": "A1g", "relative_intensity": null, "raman_active": true, "kinetic_energy": "Te 100%"}, {"frequency_cm-1": 142, "symmetry": "A2u (∥ c)", "relative_intensity": 23, "raman_active": false, "kinetic_energy": "Er 69%, Te 29%", "motion": "stretches Er–Te"}]}, "ground_state": {"method": "r²SCAN+rVV10", "program": "our DFT code", "energy_above_hull_meV_per_atom": 0, "magnetic_order_without_4f_moments": "none"}, "notes_on_the_results": {"notes": ["The Born charges, as means over directions and each element's atoms, are 2.27 for Tl, 3.72 for Er and −2.99 for Te. A line's dipole needn't follow from the mean Born charges, since their principal values run from 1.76 to 3.28 for Tl and from 2.66 to 4.26 for Er.", "The remaining notes are on the crystal's structure and ground state.", "The ground state's band edges weren't searched for again with spin–orbit coupling, so its gap with that may be too wide."]}, "run_times": {"this_property": ["Our DFT code, r²SCAN+rVV10 finite-difference Γ-point phonons with their ground state (4 atoms, 108 k-points): 45 s on 16 vCPUs (Intel Xeon).", "Our DFT code, r²SCAN DFPT permittivity and Born charges with their ground state (4 atoms, 108 k-points, 864-point k-mesh for the field's response in a reduced basis, 1,176-point k-mesh for the sum of the electric susceptibility): 4.0 min on 4 vCPUs (AMD EPYC).", "Together these used 28 vCPU-minutes."]}}